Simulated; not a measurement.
{"formula": "Y4Mg3Au10", "space_group": "Cmce", "property": "Bader charges", "method": {"name": "r²SCAN, with Bader's analysis of the density", "program": "our DFT code", "known_error": "In our tests on over 100 crystals, our DFT code's and VASP's mean charges of an element differed by 0.01 e in the median, and by about 0.3 e at most, in perchlorates, where our DFT code's match a calculation with all the electrons."}, "notes": ["Sites are numbered by element in the order of the structure's list, and are given only where an element's atoms differ by 0.05 e or more.", "A Bader charge is not an oxidation state: in a salt it's usually smaller, and in an alloy it also counts how the atoms share the space.", "Our own script averages the atoms' charges, and gives any maximum of the density on a bond between two like atoms of a non-metal or metalloid to those atoms.", "Electrons between the atoms, as in an electride, count as an atom's unless the density has a maximum there.", "The values leave out spin–orbit coupling."], "values": {"mean_charges_e": {"Y": 1.82, "Mg": 1.58, "Au": -1.2}, "charges_of_unlike_sites_e": {"Au1": -0.86, "Au2": -1.29, "Au3": -1.29}, "mean_basin_volumes_Å3": {"Y": 14.8, "Mg": 6.3, "Au": 26.5}}, "structure": {"cell": {"a": 13.684, "b": 9.994, "c": 10.025}, "sites": [["Y", "8d", 0.3028, 0, 0], ["Y", "8f", 0, 0.1971, 0.2998], ["Mg", "4a", 0, 0, 0], ["Mg", "8e", 0.25, 0.2394, 0.25], ["Au", "8f", 0, 0.0985, 0.5979], ["Au", "16g", 0.1418, 0.0175, 0.7943], ["Au", "16g", 0.1418, 0.2064, 0.0143]], "relaxed_in": "r²SCAN", "starting_structure": "a calculated one from the Materials Cloud three-dimensional crystals database, as copied in the data set Massive Atomic Diversity"}, "ground_state": {"method": "r²SCAN", "program": "our DFT code", "energy_above_hull_meV_per_atom": 0, "magnetic_order": "none"}, "run_times": {"this_property": ["Our DFT code, r²SCAN single point with Bader charges (34 atoms, 128 k-points): 33 s on 16 vCPUs (AMD EPYC)."]}}